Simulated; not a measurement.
{"formula": "InO", "space_group": "I4/mmm", "property": "relaxed structure and formation energy", "method": {"name": "r²SCAN", "program": "dft", "known_error": "On oxides and halides in our tests, it missed measured formation enthalpies by 0.07 eV per atom and volumes by 1% on average. Its competing phases and elements may have used any of our builds. Put on one zero, their energies agreed within 0.13 meV per atom in nine of ten, but about one magnetic run in fifty ended in another state."}, "notes": ["A learned potential took the relaxation's first steps, and DFT finished it. No distortion of lower symmetry was looked for, except any that an order of spins or orbitals brings, so the crystal may be unstable against one.", "The hull is built from a list of measured and predicted phases of these elements, in the same method. Most of those were relaxed by a learned potential and then loosely by DFT, which in a few left the potential's cell as it was.", "The formation energy is relative to tetragonal In and O₂ molecules.", "The gap of an oxide of Zn, Cd, In or tetravalent Sn in r²SCAN is often half the real one."], "values": {"formation_energy_eV_per_atom": -1.547, "energy_above_hull_meV_per_atom": 0, "cohesive_energy_eV_per_atom": 4.17, "band_gap_eV": 1.07, "gap_is_direct": true, "least_direct_gap_eV": 1.07, "density_g_per_cm3": 5.97, "volume_Å3_per_atom": 18.21, "magnetic_order": "none", "dimensions_of_bonding": 3, "is_polar": false, "nearest_neighbours_Å": {"In–O": 2.19}, "neighbours": {"In": "4 O at 2.19 Å and 1 In at 2.77 Å [InO₄, all to one side, with angles of 78 and 126°]", "O": "4 In at 2.19 Å"}, "lowest_mixture_of_other_formulas": [{"formula": "In2O3", "space_group": "Ia-3", "share_of_atoms": 0.833, "formation_energy_eV_per_atom": -1.851, "structure_is_from": "the Materials Project"}, {"formula": "In", "share_of_atoms": 0.167}], "energy_above_that_mixture_meV_per_atom": -5}, "structure": {"cell": {"a": 3.914, "c": 9.507}, "sites": [["In", "4e", 0, 0, 0.1458], ["O", "4d", 0, 0.5, 0.25]], "relaxed_in": "r²SCAN", "before_relaxation": {"source": "a calculated one from the Alexandria database", "space_group": "I4/mmm", "cell": {"a": 3.978, "c": 9.593}, "sites": [["In", "4e", 0, 0, 0.1458], ["O", "4d", 0, 0.5, 0.25]]}}, "notes_on_the_results": {"notes": ["Through its 4 O, In shares edges with 4 In, and corners with 4 In (In–O–In 126°).", "Another structure of this formula, one from the Materials Project in space group P-6m2, lies 293 meV per atom above the crystal.", "The relaxed crystal is itself among the listed phases, one from Alexandria.", "No moments survive from a start with parallel spins.", "The band gap is direct, at the zone-boundary point k = (0, 0, 1). Here k is in the reciprocal axes of the conventional cell."]}, "run_times": {"relaxation_and_ground_state": ["The learned potential PET-MAD, first guess at the structure, which DFT may not use (4 atoms): 12 s on 4 vCPUs (AMD EPYC).", "r²SCAN single point, 2 runs (4 atoms): 4 s (512 k-points) and 7 s (128 k-points, spin-polarised) on 4 vCPUs.", "r²SCAN relaxation (4 atoms, 243 k-points, 6 steps): 6 s on 4 vCPUs (Intel Xeon 6975P-C).", "r²SCAN single point with band energies, 2 runs (4 atoms, 128 k-points): 3 s (bands at 3 k-points) and 7 s (bands at 99 k-points) on 4 vCPUs (Intel Xeon).", "Together these used 2.6 vCPU-minutes."]}}